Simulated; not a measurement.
{"formula": "TaRu", "space_group": "P4/mmm", "property": "thermal expansion", "method": {"name": "harmonic phonons by finite displacements in r²SCAN", "program": "Our DFT code for the forces and phonopy 4.13 for the interpolation, with our own scripts for the force constants and sums", "known_error": "In our tests of r²SCAN, 11 of 136 crystals with a measured structure had an imaginary mode, and in 7 crystals whose lowest mode was at 20i to 73i cm⁻¹, VASP's lay within 9 cm⁻¹ of it."}, "notes": ["The electrons are smeared by 0.15 eV, which weakens any anomaly that comes from the Fermi surface.", "In a metal an imaginary mode can depend on the functional: in our test on a compound without moments, one of about 70i cm⁻¹ in r²SCAN was a real 75 in PBEsol.", "The k-points can move a metal's low modes far: in our tests a denser mesh raised one by half in one metal, and made a large imaginary one real in another.", "The values leave out spin–orbit coupling.", "The remaining notes are on the crystal's structure and ground state.", "A real form can lie above another if it is made at high pressure or temperature. DFT can also misrank two forms, as r²SCAN puts rutile above anatase, and hcp Co above bcc."], "caution": "Some of these results are doubtful; see the notes after them.", "values": {"mean_linear_expansion_at_300_K_1e-6_per_K": null}, "structure": {"cell": {"a": 3.044, "c": 3.393}, "sites": [["Ta", "1a", 0, 0, 0], ["Ru", "1d", 0.5, 0.5, 0.5]], "relaxed_in": "r²SCAN", "starting_structure": "a measured one from the Crystallography Open Database"}, "ground_state": {"method": "r²SCAN", "program": "our DFT code", "energy_above_hull_meV_per_atom": 76, "magnetic_order": "none"}, "notes_on_the_results": {"notes": ["No expansion was calculated, since the quasi-harmonic approximation needs every phonon to be real.", "The imaginary modes weren't calculated again with more k-points, although too few can make one where the bands are steep.", "There are imaginary modes at 4 of the 10 wavevectors that were calculated. The lowest calculated mode is 145i cm⁻¹ at R. It has 71% of its kinetic energy on Ru and 29% on Ta. Ru moves furthest. So the crystal, as calculated, would distort at 0 K, unless zero-point motion prevents it. Heat can make such a structure stable, which harmonic phonons can't show.", "The remaining notes are on the crystal's structure and ground state.", "The crystal lies 76 meV per atom above another structure of this formula, one from our own calculations in space group P2/m."]}, "run_times": {"this_property": ["Our DFT code, r²SCAN single point (2 atoms, 7,840 k-points): 18 s on 4 vCPUs (AMD EPYC).", "Our DFT code, r²SCAN single point, 16 runs: from 13 s (2 atoms, 7,840 k-points) to 61 s (8 atoms, 1,960 k-points) on 16 vCPUs (AMD EPYC), summing to 9.6 min.", "phonopy, phonon spectrum and thermal properties from given force constants (2 atoms): 2 s on 4 vCPUs (AMD EPYC).", "phonopy, phonon density of states from given force constants (2 atoms): 2 s on 4 vCPUs (AMD EPYC).", "Together these used 2.6 vCPU-hours."]}}